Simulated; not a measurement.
{"formula": "Li2SrGeS4", "space_group": "I-42m", "property": "self-trapping of a carrier as a small polaron", "of": {"carrier": "electron"}, "method": {"name": "r²SCAN supercell at one k-point, searched from several distortions in PBEsol, with the carrier's self-interaction avoided by taking its energy from an orbital of the distorted, neutral cell and its forces from a run with a twentieth of it, and corrected for the cell's size", "program": "VASP 6.6.1, with our DFT code for the permittivities, and pydefect 0.10.1 for the correction", "known_error": "In 34 cases in oxides and halides, of which only three were free holes, it agreed with measurement on whether a carrier traps itself."}, "notes": ["The supercell has 48 atoms, and its images lie 10.2 Å apart. In that cell, at one mean-value k-point, away from Γ, VASP relaxed one starting distortion with PBEsol, and then with r²SCAN the lowest that stayed localised. In r²SCAN, at that k-point, the undistorted cell's lowest empty orbital is 45% on Ge, 43% on S and 9% on Sr, counting only what lies within spheres about the atoms, which would miss much of it if it is s-like. The electron's level is the energy of the lowest empty orbital of the distorted, neutral cell.", "A starting distortion around a single atom was calculated for Ge, and for no other element.", "The remaining notes are on the crystal's structure and ground state.", "The gap in r²SCAN is typically 20 to 30% too narrow, by our tests."], "values": {"trapping_energy_eV": 0.0}, "structure": {"cell": {"a": 6.56, "c": 7.822}, "sites": [["Li", "4d", 0, 0.5, 0.25], ["Sr", "2a", 0, 0, 0], ["Ge", "2b", 0, 0, 0.5], ["S", "8i", 0.1959, 0.1959, 0.3379]], "relaxed_in": "r²SCAN", "starting_structure": "a measured one from the Crystallography Open Database"}, "ground_state": {"method": "r²SCAN", "program": "our DFT code", "energy_above_hull_meV_per_atom": 0, "magnetic_order": "none"}, "notes_on_the_results": {"notes": ["A localised electron is only metastable, and costs 0.09 eV more than a free one at the conduction-band bottom. So the trapping energy is given as 0, though that cost is within this method's error. Its level lies 0.70 eV below that edge, and the distortion costs 0.79 eV.", "32% of its orbital is on one Ge, with 54% in all on four S nearby. The Ge's 4 bonds to S, of 2.22 Å, lengthen by 0.13 Å.", "These energies already include pydefect's correction for the cell's small size, mostly for the ions' polarisation beyond it. It lowers the electron's energy by 0.21 eV and deepens its level by 0.41 eV, but those parts depend on the supercell, and only the totals belong to the crystal. The correction uses a high-frequency permittivity of 4.5 to 4.6 by axis, and a static permittivity of 8.7 to 9.9 by axis."]}, "run_times": {"this_property": ["Our DFT code, r²SCAN single point (8 atoms, 75 k-points): 6 s on 4 vCPUs (Intel Xeon).", "Our DFT code, r²SCAN DFPT Γ-point phonons, permittivity and Born charges with their ground state (8 atoms, 5×5×5 k-mesh, further k-points of its own for the field's response): 18 s on 16 vCPUs (AMD EPYC).", "pydefect, finite-size charge corrections, 2 runs: 2 to 3 s each on 4 vCPUs (AMD EPYC)."]}}